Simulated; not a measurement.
{"formula": "Zr2Co", "space_group": "I4/mcm", "property": "magnetic ground state among collinear orders", "method": {"name": "r²SCAN", "program": "dft", "known_error": "On metals of V to Ni other than oxides and halides in our tests, it told rightly whether a magnet has a net moment or is an antiferromagnet in 82 of 96, made strong magnets' net moments 14% too large on average, and gave moments to 13 of 22 that have no magnetic order."}, "notes": ["The moments are spins alone, and a site's is that within a sphere whose radius is about 0.4 of its atom's shortest bond.", "r²SCAN puts the magnetic metals Cr, Fe and Co too low in energy beside many of their compounds, so one that has been made can seem unstable, most of all where that element is among its competing phases.", "r²SCAN can give a metal moments that are too large, or that the real one lacks, and can choose the wrong order."], "caution": "Some of these results are doubtful; see the notes after them.", "values": {"magnetic_order": "antiferromagnetic", "kind_of_order_is_decided_in_this_method": true, "net_moment_μB_per_formula_unit": 0.0, "site_moments_μB": {"Co": [0.87, -0.87]}, "list_of_orders": [{"order": "the ground state's order (spins opposed in all of the Co–Co pairs at 2.78 Å and half at 4.46 Å)", "energy_meV_per_magnetic_atom": -17.4}, {"order": "parallel spins (0.5 μB on Co)", "energy_meV_per_magnetic_atom": 0}, {"order": "spins opposed in half of the Co–Co pairs at 2.78 Å and none at 4.46 Å (0.6 μB on Co)", "energy_meV_per_magnetic_atom": 1.4}, {"order": "spins opposed in half of the Co–Co pairs at 2.78 Å and half at 4.46 Å (0.5 μB on Co)", "energy_meV_per_magnetic_atom": 2.3}]}, "structure": {"cell": {"a": 6.318, "c": 5.598}, "sites": [["Zr", "8h", 0.1752, 0.6752, 0], ["Co", "4a", 0, 0, 0.25]], "relaxed_in": "r²SCAN", "starting_structure": "a measured one from the Crystallography Open Database"}, "ground_state": {"method": "r²SCAN", "program": "dft", "energy_above_hull_meV_per_atom": 46}, "notes_on_the_results": {"notes": ["By their coarse meshes of k-points, the list's energies can be several meV off.", "Learned potentials relaxed some other structures of this formula and put them higher, and DFT didn't calculate them, so one may still be lower.", "Spins are opposed in all of the Co–Co pairs at 2.80 Å.", "This is the lowest state found from ten collinear starts. The list's distances and energies, per Co, are from rougher runs with fewer k-points, on the structure relaxed from parallel spins. With the two compared states relaxed and with the full k-points, this state lies 19.6 meV per Co below parallel spins. The list leaves out further states, from +2.5 up.", "In its magnetic order, a distortion strains the crystal by up to 0.2%, which is averaged out in the structure that is given."]}}